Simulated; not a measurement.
{"formula": "CrCoNi", "space_group": "Imm2", "property": "magnetocrystalline anisotropy and orbital moments", "method": {"name": "r²SCAN with spin–orbit coupling, in the projected form, by second variation, summed by tetrahedra, without the spins' canting", "program": "dft", "known_error": "On 20 ferromagnetic metals in our tests, given their measured structures and orders, it had the measured easy direction for 16 and the anisotropy constant within a factor of two for 10, but another order can reverse its sign. r²SCAN has no unique form for spins that can tilt. On 60 random magnets with small cells, in the DFT code but with smearing, older PAW data and coarser k-meshes, the spin–orbit part in its multicollinear form, which we trust less, differed from the projected form's by a median of 21%, and had the other sign for 6."}, "notes": ["The anisotropy is for 0 K, and includes the dipolar energy. We haven't tested the orbital moments against measurements.", "The remaining notes are on the crystal's structure and ground state.", "r²SCAN puts the magnetic metals Cr, Fe and Co too low in energy beside many of their compounds, so one that has been made can seem unstable, most of all where that element is among its competing phases.", "r²SCAN can give a metal moments that are too large, or that the real one lacks, and can choose the wrong order."], "caution": "The crystal's structure or ground state is in some doubt; see the notes after the results.", "structure": {"cell": {"a": 2.568, "b": 3.447, "c": 7.654}, "sites": [["Cr", "2a", 0, 0, 0], ["Co", "2a", 0, 0, 0.3267], ["Ni", "2a", 0, 0, 0.6674]], "relaxed_in": "r²SCAN", "starting_structure": "a calculated one from the Alexandria database"}, "values": {"anisotropy_constant_MJ_per_m3": 0.34, "anisotropy_energy_meV_per_magnetic_atom": 0.036, "easy_axis": "[1 0 0.44]", "hard_axis": "[4 0 −1]", "direction_is_clear_of_the_k_point_error": true, "orbital_moments_μB": {"spins along [1 0 0.44]": {"Cr": -0.001, "Co": 0.068, "Ni": 0.005}, "spins along b": {"Cr": -0.003, "Co": 0.068, "Ni": 0.002}}}, "ground_state": {"method": "r²SCAN", "program": "dft", "energy_above_hull_meV_per_atom": 158, "magnetic_order": "antiferromagnetic"}, "notes_on_the_results": {"notes": ["In the calculated order, spins are opposed in all of the Co–Cr pairs at 2.50 Å and in half at 2.53 Å. The real crystal's pattern can be another.", "Spin–orbit coupling is added to the collinear state by second variation. In r²SCAN the spin moments within atomic spheres are Cr ±2.36, Co ±1.54, Ni ±0.09 μB. The magnetic atoms are taken to be those of Cr and Co.", "The easiest direction is [1 0 0.44]. Spins along b cost 0.0356 meV per magnetic atom more, and along [4 0 −1], the hardest, 0.1286. The barrier between the first two is K = 0.337 MJ/m³, to within about 0.022 from the k-points and how they are summed. The order has less symmetry than the crystal, and this is for the domain whose spins are reversed by the shortest step along [1 1 −1] and kept by that along [111].", "In meV per magnetic atom, the energy along b less that along [1 0 0.44] is made of +0.069 from spin–orbit coupling in second variation with smearing, +0.005 from removing the smearing and −0.038 from the dipolar fields between the atoms (without a sample's shape). Half the change in each element's spin–orbit energy is Cr −0.002, Co +0.060, Ni +0.010. That splits what two elements cause together equally between them, and would add up to the first part if second order were exact.", "Orbital moments are means over a site's atoms, projected on orthogonalised (Löwdin) atomic orbitals, in second variation, and positive where parallel to the atom's spin.", "The dipolar part is summed over the spin density of the run without spin–orbit coupling. It leaves out each atom's field on itself, taking an atom to be all the points that lie nearest to it. With touching spheres as the atoms, it would be −0.039 meV per magnetic atom, in place of −0.038.", "In its projected form, r²SCAN sees the spin density only along the direction that is being tested, so a tilt of the spins away from that direction has no exchange field. Symmetry lets the spins cant when they lie along some of these directions. The projected form leaves out the energy of that canting, which can exceed the whole anisotropy, and reverse its sign.", "The finest k-mesh has 4,608 points. The directions' energies are summed on it by tetrahedra, which have no smearing but converge more slowly with the k-mesh. The density, the spin and orbital moments and the elements' shares have a Gaussian smearing of 0.1 eV. The PAW data and the cutoff, of 561 eV, are the defaults of the DFT code.", "The remaining notes are on the crystal's structure and ground state.", "In its magnetic order, a distortion strains the crystal by up to 0.5% and shifts atoms by up to 0.04 Å, which is averaged out in the structure that is given."]}, "run_times": {"this_property": ["r²SCAN single point (6 atoms, 576 k-points, spin-polarised): 56 s on 4 vCPUs (Intel Xeon).", "NumPy and SciPy, dipolar sum over the spin density: 3 s on 4 vCPUs (Intel Xeon).", "r²SCAN single point with force-theorem magnetic anisotropy, continued from the converged state (6 atoms, 576 k-points, 4,608-point k-mesh for the non-self-consistent bands, spin-polarised): 16 min on 4 vCPUs (Intel Xeon).", "Together these used 69 vCPU-minutes."]}}